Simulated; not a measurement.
{"formula": "CuMg2GeSe4", "space_group": "I-42m", "property": "Bader charges", "method": {"name": "r²SCAN+rVV10, with Bader's analysis of the density", "program": "our DFT code", "known_error": "In our tests on over 100 crystals, our DFT code's and VASP's mean charges of an element differed by 0.01 e in the median, and by about 0.3 e at most, in perchlorates, where our DFT code's match a calculation with all the electrons."}, "notes": ["A Bader charge is not an oxidation state: in a salt it's usually smaller, and in an alloy it also counts how the atoms share the space.", "Our own script averages the atoms' charges, and gives any maximum of the density on a bond between two like atoms of a non-metal or metalloid to those atoms.", "Electrons between the atoms, as in an electride, count as an atom's unless the density has a maximum there."], "values": {"mean_charges_e": {"Cu": 0.43, "Mg": 1.64, "Ge": 0.8, "Se": -1.13}, "mean_basin_volumes_Å3": {"Cu": 15.6, "Mg": 6.8, "Ge": 20.2, "Se": 37.1}}, "structure": {"cell": {"a": 5.86, "c": 11.518}, "sites": [["Cu", "2a", 0, 0, 0], ["Mg", "4d", 0, 0.5, 0.25], ["Ge", "2b", 0, 0, 0.5], ["Se", "8i", 0.2389, 0.2389, 0.1191]], "relaxed_in": "r²SCAN+rVV10", "starting_structure": "a calculated one from the Alexandria database"}, "ground_state": {"method": "r²SCAN+rVV10", "program": "our DFT code", "energy_above_hull_meV_per_atom": 132, "magnetic_order": "none"}, "run_times": {"this_property": ["Our DFT code, r²SCAN+rVV10 single point with Bader charges (8 atoms, 432 k-points): 37 s on 4 vCPUs (AMD EPYC)."]}}